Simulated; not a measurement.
{"material": "amorphous B₀.₇Al₀.₃O₁.₅ on 4H-SiC", "family": "amorphous insulators on GaN and silicon carbide", "design": {"channel": "4H-SiC", "host": "B", "guest": "Al", "share": 0.3, "nitrogen": 0}, "what": "one cell of amorphous B₀.₇Al₀.₃O₁.₅", "formula": "Al15B35O75", "method": "Quenched from the melt with the learned potential PET-MAD, which also gave the vibrations, and relaxed with its cell in r²SCAN (our DFT code). The gap with vibrations is from one snapshot, so its difference from the gap at rest is noisy. A gap is at Γ. It passes over one filled level for every 20 anions, and up to as many empty ones that are spread over fewer than ten atoms. The optical permittivity is from r²SCAN in VASP.", "check_against_measurements": {"summary": "Barriers for holes were compared with 18 photoemission values from three groups, mostly of simple oxides on GaN. A change of insulator within one group's values was 0.63 eV off, against 1.03 eV for predicting no change, but among the metal oxides alone it was hardly better than predicting no change. Barriers for electrons failed the same check (1.6 eV off, no better than no change), and oxynitrides, the interface's own dipole and the other properties are unchecked.", "properties": {"barrier for holes": {"bar": "missed, with an error in a change of 0.63 eV, where 0.5 was allowed and predicting no change gives 1.03", "least_change_taken_as_resolved": "0.65 eV"}}, "failed": {"barrier for electrons": "an error in a change of 1.63 eV, against a bar of 0.50 and 1.60 for predicting no change"}}, "known_limit": "Against 12 measured cases on GaN and SiC, ten of this method's conduction edges were within about 0.8 eV, as often high as low. MgO's was about 3 eV too low, and that of an oxide of Al and Ti 1.5 eV too high. So a change in the barrier for electrons between insulators was no better than predicting none.", "caveats": ["By our own rule, a cell is partly crystallised if its cations' strongest Bragg peak is over half a perfect crystal's. Glassy ones have 0.15 to 0.4 of it, and some lie between.", "The hybrid's gaps of these glasses can miss those of real films by about 2 eV either way. Silica's is 9.9 eV against a measured 8.9 (Afanas'ev and Stesmans, 2000), and MgO's barriers on GaN are 2.3 eV for holes and 0.1 for electrons, against a measured 1.2 and 2.8 (Supardan and colleagues, 2019)."], "quench_ps": 14.4, "partly_crystallised": false, "density_g_cm3": 1.909, "optical_permittivity_zz": 2.147, "gap_ev": {"r2scan": 5.526, "hse06": 6.639, "dielectric_dependent_pbe0": 9.602, "dielectric_dependent_pbe0_with_vibrations": 9.338}, "cations": {"Al": {"anions_around": 4.2, "median_bond_angstrom": 1.779}, "B": {"anions_around": 3.029, "median_bond_angstrom": 1.367}}, "largest_force_left_ev_angstrom": 0.045, "structure_from_learned_potential": {"lattice_angstrom": [[12.046, 0.0, 0.0], [0.0, 12.046, 0.0], [0.0, 0.0, 12.046]], "sites_fractional": [["Al", 0.3958, 0.809, 0.6284], ["O", 0.9199, 0.3357, 0.0787], ["O", 0.9893, 0.5835, 0.4604], ["O", 0.4096, 0.7148, 0.5142], ["B", 0.1814, 0.4244, 0.2682], ["O", 0.1939, 0.7082, 0.3898], ["O", 0.1945, 0.4513, 0.7358], ["Al", 0.8064, 0.2887, 0.3936], ["O", 0.4662, 0.9336, 0.631], ["B", 0.7058, 0.4891, 0.0236], ["B", 0.4527, 0.8345, 0.0286], ["O", 0.8897, 0.3525, 0.876], ["O", 0.6158, 0.3792, 0.8178], ["Al", 0.3673, 0.6308, 0.8116], ["O", 0.3692, 0.3793, 0.096], ["B", 0.1495, 0.0561, 0.2561], ["O", 0.6498, 0.9358, 0.7096], ["O", 0.6991, 0.1614, 0.9062], ["O", 0.1784, 0.9974, 0.1623], ["O", 0.0865, 0.852, 0.4777], ["O", 0.7434, 0.3731, 0.0029], ["B", 0.1604, 0.5445, 0.8005], ["O", 0.1394, 0.4257, 0.1644], ["B", 0.0308, 0.8114, 0.9967], ["O", 0.8159, 0.676, 0.5048], ["B", 0.9007, 0.0532, 0.832], ["O", 0.5598, 0.8375, 0.0651], ["O", 0.1277, 0.4173, 0.3639], ["B", 0.3423, 0.4681, 0.1545], ["O", 0.5222, 0.2958, 0.0123], ["Al", 0.0042, 0.4559, 0.1284], ["B", 0.9726, 0.892, 0.4884], ["O", 0.5026, 0.992, 0.8197], ["Al", 0.1059, 0.1382, 0.8606], ["B", 0.1123, 0.779, 0.3803], ["O", 0.0676, 0.533, 0.8648], ["B", 0.7319, 0.6347, 0.4374], ["B", 0.2869, 0.4736, 0.6485], ["O", 0.3497, 0.5762, 0.1347], ["O", 0.0695, 0.2803, 0.829], ["B", 0.7593, 0.1776, 0.5731], ["B", 0.1374, 0.9959, 0.0558], ["B", 0.8589, 0.3547, 0.981], ["O", 0.689, 0.8326, 0.918], ["O", 0.9787, 0.5584, 0.0344], ["B", 0.7179, 0.032, 0.7039], ["O", 0.9561, 0.3575, 0.6893], ["Al", 0.1813, 0.2986, 0.7127], ["O", 0.3777, 0.3778, 0.4419], ["B", 0.9589, 0.8737, 0.2913], ["O", 0.4043, 0.9237, 0.9771], ["O", 0.2555, 0.5462, 0.5659], ["O", 0.7519, 0.5439, 0.3728], ["O", 0.8669, 0.1729, 0.5984], ["B", 0.0354, 0.605, 0.949], ["O", 0.9307, 0.4788, 0.2526], ["B", 0.6126, 0.4886, 0.8391], ["O", 0.2895, 0.2076, 0.4815], ["Al", 0.17, 0.1242, 0.4867], ["O", 0.2459, 0.8113, 0.5878], ["O", 0.9187, 0.3566, 0.4599], ["O", 0.8107, 0.0046, 0.7692], ["Al", 0.5097, 0.6165, 0.4667], ["O", 0.6322, 0.6839, 0.4402], ["Al", 0.7806, 0.4875, 0.2479], ["O", 0.178, 0.0012, 0.5737], ["B", 0.3258, 0.1945, 0.8789], ["Al", 0.9917, 0.4625, 0.3888], ["O", 0.2417, 0.1825, 0.7995], ["O", 0.2973, 0.3521, 0.6183], ["O", 0.5303, 0.5209, 0.5734], ["O", 0.1372, 0.0868, 0.9893], ["O", 0.756, 0.3419, 0.2626], ["O", 0.8491, 0.7827, 0.7389], ["O", 0.9228, 0.8894, 0.5879], ["O", 0.3805, 0.1059, 0.9196], ["O", 0.3012, 0.4398, 0.268], ["O", 0.387, 0.7482, 0.057], ["O", 0.0021, 0.0614, 0.7925], ["O", 0.4201, 0.7478, 0.7524], ["O", 0.7301, 0.5332, 0.1211], ["B", 0.4996, 0.5252, 0.6774], ["B", 0.3191, 0.3081, 0.5104], ["O", 0.113, 0.224, 0.6076], ["B", 0.6654, 0.8449, 0.0263], ["B", 0.8582, 0.8646, 0.1032], ["B", 0.3827, 0.636, 0.0416], ["O", 0.9175, 0.8244, 0.0163], ["O", 0.4377, 0.5475, 0.3601], ["O", 0.3886, 0.5105, 0.7147], ["B", 0.1774, 0.8954, 0.5541], ["B", 0.4275, 0.0047, 0.9037], ["O", 0.3443, 0.2974, 0.9211], ["O", 0.064, 0.7148, 0.9475], ["O", 0.9741, 0.7013, 0.6119], ["O", 0.5674, 0.5603, 0.7644], ["O", 0.6519, 0.5365, 0.9382], ["O", 0.2236, 0.634, 0.7997], ["O", 0.9082, 0.9044, 0.1982], ["O", 0.0297, 0.1653, 0.436], ["O", 0.7151, 0.2299, 0.4842], ["Al", 0.976, 0.2642, 0.5707], ["B", 0.5286, 0.9532, 0.7184], ["O", 0.0543, 0.1241, 0.2412], ["O", 0.7743, 0.1554, 0.0884], ["B", 0.7783, 0.1288, 0.9792], ["O", 0.0432, 0.796, 0.293], ["Al", 0.7502, 0.8618, 0.7981], ["O", 0.4015, 0.586, 0.9446], ["B", 0.972, 0.3335, 0.7949], ["Al", 0.8334, 0.2486, 0.1752], ["B", 0.9951, 0.1586, 0.33], ["Al", 0.2668, 0.6753, 0.5097], ["O", 0.1044, 0.8937, 0.014], ["O", 0.6868, 0.1161, 0.6421], ["O", 0.888, 0.1961, 0.3028], ["O", 0.195, 0.0459, 0.3561], ["O", 0.7457, 0.8679, 0.1039], ["Al", 0.6341, 0.2874, 0.9255], ["O", 0.924, 0.9199, 0.3915], ["B", 0.9136, 0.7899, 0.6495], ["O", 0.8737, 0.077, 0.94], ["B", 0.9248, 0.6464, 0.5237], ["B", 0.3764, 0.4571, 0.3656], ["B", 0.4157, 0.3246, 0.0081]]}, "structure_after_r2scan": {"lattice_angstrom": [[12.346, -0.101, -0.113], [-0.101, 11.753, 0.201], [-0.113, 0.201, 11.891]], "sites_fractional": [["Al", 0.4079, 0.8143, 0.6095], ["O", 0.9175, 0.3305, 0.0801], ["O", 0.9861, 0.5913, 0.4636], ["O", 0.4161, 0.7173, 0.4973], ["B", 0.1796, 0.4294, 0.2649], ["O", 0.1913, 0.7083, 0.3833], ["O", 0.2008, 0.4538, 0.7352], ["Al", 0.8103, 0.2937, 0.3953], ["O", 0.4867, 0.9366, 0.6055], ["B", 0.7178, 0.4948, 0.0104], ["B", 0.4716, 0.8246, 0.0181], ["O", 0.8946, 0.3506, 0.8739], ["O", 0.6191, 0.3818, 0.8098], ["Al", 0.3757, 0.6343, 0.8059], ["O", 0.3856, 0.3855, 0.1018], ["B", 0.1383, 0.0479, 0.2686], ["O", 0.6394, 0.958, 0.7311], ["O", 0.6933, 0.1566, 0.9076], ["O", 0.1657, 0.9868, 0.1773], ["O", 0.0854, 0.8392, 0.4878], ["O", 0.7486, 0.3744, 0.9942], ["B", 0.1679, 0.5483, 0.7981], ["O", 0.1362, 0.4218, 0.1606], ["B", 0.0227, 0.8069, 0.9997], ["O", 0.8132, 0.677, 0.501], ["B", 0.8963, 0.0567, 0.843], ["O", 0.566, 0.7889, 0.0687], ["O", 0.13, 0.4319, 0.3627], ["B", 0.341, 0.4723, 0.1501], ["O", 0.5268, 0.2997, 0.0087], ["Al", 0.004, 0.4532, 0.1247], ["B", 0.9771, 0.8874, 0.4989], ["O", 0.4649, 0.0223, 0.7818], ["Al", 0.1039, 0.1399, 0.871], ["B", 0.1056, 0.772, 0.3852], ["O", 0.0713, 0.5371, 0.8519], ["B", 0.7328, 0.6363, 0.4286], ["B", 0.2906, 0.4743, 0.647], ["O", 0.3347, 0.5828, 0.1213], ["O", 0.0722, 0.2849, 0.8325], ["B", 0.7587, 0.1913, 0.5791], ["B", 0.1281, 0.9929, 0.0678], ["B", 0.8612, 0.3531, 0.978], ["O", 0.6946, 0.8407, 0.9306], ["O", 0.9789, 0.5509, 0.0196], ["B", 0.7125, 0.052, 0.7227], ["O", 0.9582, 0.3569, 0.686], ["Al", 0.1822, 0.2989, 0.7172], ["O", 0.3722, 0.3767, 0.4412], ["B", 0.9533, 0.8708, 0.3006], ["O", 0.4688, 0.9272, 0.9618], ["O", 0.2599, 0.5486, 0.5608], ["O", 0.7562, 0.5486, 0.3618], ["O", 0.8647, 0.1722, 0.5938], ["B", 0.0344, 0.6051, 0.9359], ["O", 0.9362, 0.4869, 0.2479], ["B", 0.6189, 0.4943, 0.8275], ["O", 0.2838, 0.2022, 0.4875], ["Al", 0.1638, 0.1212, 0.4982], ["O", 0.2596, 0.8136, 0.5737], ["O", 0.9258, 0.3595, 0.4563], ["O", 0.8083, 0.0114, 0.7748], ["Al", 0.5124, 0.6162, 0.4534], ["O", 0.6343, 0.6825, 0.4292], ["Al", 0.7897, 0.4936, 0.239], ["O", 0.1678, 0.9937, 0.5875], ["B", 0.3234, 0.1912, 0.8915], ["Al", 0.9967, 0.4723, 0.3874], ["O", 0.2387, 0.182, 0.812], ["O", 0.2965, 0.35, 0.6205], ["O", 0.5244, 0.5169, 0.5643], ["O", 0.1339, 0.0904, 0.004], ["O", 0.7625, 0.3448, 0.259], ["O", 0.8299, 0.7817, 0.7416], ["O", 0.9285, 0.8843, 0.5984], ["O", 0.3765, 0.0983, 0.9332], ["O", 0.297, 0.4418, 0.2629], ["O", 0.381, 0.7581, 0.0304], ["O", 0.9962, 0.0652, 0.807], ["O", 0.4257, 0.7538, 0.7393], ["O", 0.7449, 0.5397, 0.1072], ["B", 0.4987, 0.5262, 0.6697], ["B", 0.3156, 0.3053, 0.5131], ["O", 0.1118, 0.222, 0.6145], ["B", 0.6698, 0.8158, 0.0382], ["B", 0.8553, 0.8422, 0.1169], ["B", 0.3795, 0.6408, 0.0289], ["O", 0.915, 0.8062, 0.0306], ["O", 0.4406, 0.5446, 0.3468], ["O", 0.3915, 0.5116, 0.7111], ["B", 0.1783, 0.8896, 0.5563], ["B", 0.4358, 0.0126, 0.8925], ["O", 0.345, 0.2961, 0.932], ["O", 0.0564, 0.7194, 0.9357], ["O", 0.9552, 0.6871, 0.6294], ["O", 0.5681, 0.5666, 0.7531], ["O", 0.6652, 0.5447, 0.9227], ["O", 0.2346, 0.6369, 0.8046], ["O", 0.8981, 0.8996, 0.207], ["O", 0.0277, 0.1636, 0.4437], ["O", 0.7147, 0.2482, 0.4891], ["Al", 0.9778, 0.2609, 0.5707], ["B", 0.5232, 0.9706, 0.7039], ["O", 0.0437, 0.1138, 0.25], ["O", 0.7641, 0.1504, 0.0947], ["B", 0.7707, 0.1249, 0.9852], ["O", 0.0315, 0.7887, 0.3011], ["Al", 0.7425, 0.867, 0.8034], ["O", 0.4142, 0.5855, 0.9403], ["B", 0.9757, 0.3349, 0.794], ["Al", 0.83, 0.2434, 0.1783], ["B", 0.9889, 0.1529, 0.3379], ["Al", 0.2763, 0.6782, 0.4969], ["O", 0.0918, 0.8936, 0.0201], ["O", 0.6873, 0.1419, 0.6593], ["O", 0.8845, 0.1915, 0.3101], ["O", 0.1843, 0.0391, 0.3701], ["O", 0.7468, 0.8217, 0.1223], ["Al", 0.635, 0.2885, 0.9227], ["O", 0.9298, 0.922, 0.4005], ["B", 0.9024, 0.7829, 0.6597], ["O", 0.8671, 0.0788, 0.9505], ["B", 0.9172, 0.6439, 0.5292], ["B", 0.3748, 0.4556, 0.3595], ["B", 0.4229, 0.3276, 0.012]]}, "run_times": ["r²SCAN and HSE06 on the channel's crystal in our DFT code (8 atoms): 8 s on 16 vCPUs (Intel Xeon).", "melt, quench and vibrations of the glass with PET-MAD, 6 runs (125 atoms): 2,327 to 3,425 s each on 4 vCPUs (AMD EPYC).", "r²SCAN relaxation of the glass in our DFT code, 6 runs (125 atoms): 206 to 721 s each on 16 vCPUs (AMD EPYC, Intel Xeon).", "levels of the glass in our DFT code, once with HSE06 and twice with dielectric-dependent PBE0, 6 runs (125 atoms): 221 to 334 s each on 16 vCPUs (AMD EPYC).", "melt and quench of the insulator on the channel with PET-MAD, 10 runs (305 atoms): 788 to 6,338 s each on 16 vCPUs (AMD EPYC, Intel Xeon).", "r²SCAN relaxation of the stack in our DFT code, 10 runs (401 atoms): 216 to 737 s each on 16 vCPUs (AMD EPYC, Intel Xeon)."]}